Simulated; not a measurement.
{"formula": "CsKLiCl3", "space_group": "Cmcm", "property": "refractive index and optical absorption", "method": {"name": "r²SCAN+rVV10 by independent particles, moved to HSE06's gap, without excitons, local fields, phonons or spin–orbit coupling", "program": "dft", "known_error": "In our tests on 54 crystals with direct gaps over 1.2 eV, it missed the refractive index measured below the gap by 3% on average, while Abbe numbers were about a quarter too high, and absorption near the edge was often only half the measured."}, "notes": ["The onsets rest on HSE06's gap, which is too narrow in such halides, and leave out excitons, which lower a real edge and so take back part of that error. In our tests on five, that gap lay from 1.5 eV under the measured edge of absorption to 0.3 above it.", "The remaining notes are on the crystal's structure and ground state.", "The gap of a halide in r²SCAN+rVV10 is typically 25 to 35% too narrow, by our tests."], "structure": {"cell": {"a": 4.331, "b": 14.518, "c": 11.721}, "sites": [["Cs", "4c", 0, 0.264, 0.25], ["K", "4a", 0, 0, 0], ["Li", "4c", 0, 0.5438, 0.25], ["Cl", "4c", 0, 0.956, 0.25], ["Cl", "8f", 0, 0.3672, 0.5851]], "relaxed_in": "r²SCAN+rVV10", "starting_structure": "a calculated one from the Alexandria database"}, "values": {"refractive_index_at_long_wavelengths": 1.57, "electronic_permittivity": 2.46, "refractive_index_at_589_nm": 1.59, "refractive_index_at_589_nm_by_polarisation": {"along a": 1.59, "along b": 1.59, "along c": 1.58}, "birefringence_at_long_wavelengths": 0.007, "birefringence_at_589_nm": 0.007, "abbe_number": 50, "onset_of_direct_absorption_at_1_per_μm_eV": 6.61, "onset_above_band_gap_eV": 0.07, "onset_of_direct_absorption_at_10_per_μm_eV": 7.38, "direct_absorption_at_589_nm_per_μm": 0, "efficiency_of_an_ideal_solar_cell_0.5_μm_thick_by_direct_absorption_percent": 0.0}, "ground_state": {"method": "r²SCAN+rVV10", "program": "dft", "energy_above_hull_meV_per_atom": 36, "magnetic_order": "none"}, "notes_on_the_results": {"notes": ["Every transition is moved up by 0.76 eV, which makes the least direct gap 6.53 eV, as in HSE06. That is also its band gap.", "The transition across r²SCAN+rVV10's least direct gap, at Γ, is allowed: its Kane energy 2|p|²/m is 1.78 eV, as a mean over polarisations (5.3 along a, 0.00 along b and 0.00 along c). Another strong transition lies only 0.10 eV higher, and isn't counted.", "Some polarisation reaches 1 per μm at 6.55 eV, and at 6.66 eV all of them do, a spread of 0.11 eV. By axis, it is first reached at 6.55 eV along a, 6.66 eV along b and 6.64 eV along c.", "Up to 14 eV, the mean ε₂, smoothed by 0.1 eV, has peaks of 3.3 at 8.7 eV, 2.6 at 10.8 eV and 2.9 at 12.3 eV."]}, "run_times": {"this_property": ["HSE06 single point with band energies (12 atoms, 20 k-points, bands at 5 k-points): 27 s on 16 vCPUs (Intel Xeon).", "r²SCAN+rVV10 single point with independent-particle optics (12 atoms, 81 k-points, 112 bands, k·p interpolation between the k-points): 1.8 min on 4 vCPUs (Intel Xeon).", "r²SCAN+rVV10 single point with independent-particle optics (12 atoms, 81 k-points, 1 k-point for the optics, 40 empty bands): 48 s on 4 vCPUs (Intel Xeon).", "Together these used 18 vCPU-minutes."]}}